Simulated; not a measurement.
{"formula": "KLi2(OH)3", "space_group": "P2_1/m", "property": "spin–orbit splittings at the band edges", "method": {"name": "r²SCAN with spin–orbit coupling", "program": "dft", "known_error": "In our tests on 11 semiconductors with no atom heavier than tellurium, r²SCAN's split-off energies were typically 5% under the measured ones (in Carrier and Wei, arXiv:cond-mat/0403409), while its gaps are usually too narrow, and its spin splittings have had only one test against measurement (Sakano et al., arXiv:1205.3005)."}, "notes": ["The bands, and so the gap, were made self-consistent with spin–orbit coupling, with no atom moved.", "The crystal has an inversion, which with time reversal keeps every level twofold, so no band's spins are split.", "The remaining notes are on the crystal's structure and ground state.", "The gap in r²SCAN+rVV10 is typically 20 to 30% too narrow, by our tests."], "caution": "The crystal's structure or ground state is in some doubt; see the notes after the results.", "values": {"r²SCAN_gap_without_the_coupling_eV": 5.56, "r²SCAN_gap_with_the_coupling_eV": 5.56, "valence_top_at": "Γ", "conduction_bottom_at": "Γ", "valence_spin_splitting_meV": 0, "valence_spin_splitting_coefficient_α_eV_Å": 0, "conduction_spin_splitting_meV": 0, "conduction_spin_splitting_coefficient_α_eV_Å": 0}, "structure": {"cell": {"a": 5.663, "b": 5.034, "c": 5.946, "beta": 102.48}, "sites": [["K", "2e", 0.1579, 0.25, 0.2734], ["Li", "4f", 0.3487, 0.0043, 0.8156], ["O", "2e", 0.0881, 0.25, 0.7967], ["O", "2e", 0.6182, 0.25, 0.9207], ["O", "2e", 0.6763, 0.25, 0.4203], ["H", "2e", 0.6135, 0.25, 0.5586], ["H", "2e", 0.7806, 0.25, 0.8906], ["H", "2e", 0.9687, 0.25, 0.6518]], "relaxed_in": "r²SCAN+rVV10", "starting_structure": "a calculated one from the Materials Project"}, "ground_state": {"method": "r²SCAN+rVV10", "program": "dft", "energy_above_hull_meV_per_atom": 0, "magnetic_order": "none"}, "notes_on_the_results": {"notes": ["Without the coupling, neither edge is a threefold level that lies clear of the other bands, so no split-off energy is given.", "The remaining notes are on the crystal's structure and ground state.", "Learned potentials relaxed some other structures of this formula and put them higher, and DFT didn't calculate them, so one may still be lower."]}, "run_times": {"this_property": ["r²SCAN single point (18 atoms, 60 k-points): 6 s on 4 vCPUs (AMD EPYC).", "r²SCAN single point (18 atoms, 240 k-points): 7 s on 16 vCPUs (AMD EPYC).", "r²SCAN single point with band energies (18 atoms, 60 k-points, bands at 126 k-points): 5 s on 16 vCPUs (AMD EPYC).", "r²SCAN single point with band energies (18 atoms, 60 k-points, bands at 5 k-points): 4 s on 4 vCPUs (AMD EPYC).", "r²SCAN+SOC single point with band energies (18 atoms, 60 k-points, with a search for the band edges over many further k-points): 9 s on 16 vCPUs (AMD EPYC).", "Together these used 6.3 vCPU-minutes."]}}